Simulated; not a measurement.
{"material": "amorphous In₇₃Zn₂₇ oxide", "nominal_atomic_percent": {"In": 30.87, "O": 57.72, "Zn": 11.42}, "how_its_cells_were_made": "The learned potential PET-MAD-S 1.6 cooled 6 melts of about 97 atoms (starting temperature 3100 to 3300 K) at 69 to 210 K/ps, with its pressure corrected to DFT's, to 45% of their starting temperature, and then to 300 K in a few ps. VASP, in r²SCAN+rVV10 without spin, then relaxed each glass's atoms and volume at 0 K. Springs kept the hot anions from pairing. So fast a quench leaves more disorder than a real glass has, and the composition may really crystallise or unmix.", "cell": "Number 4 of 6. One cell's values scatter about the glass's.", "atoms_in_the_cell": {"In": 30, "O": 56, "Zn": 11}, "structure": {"method": "A learned potential's quench, last relaxed in r²SCAN+rVV10 by our DFT code.", "cubic_cell_side_angstrom": 10.788, "positions_angstrom": {"In": [[2.48, 7.62, 8.27], [8.22, 1.94, 2.29], [8.18, 7.23, 0.63], [4.86, 7.99, 5.65], [10.4, 9.94, 3.33], [9.47, 4.39, 4.26], [9.81, 4.29, 0.56], [4.01, 3.04, 5.43], [2.8, 4.21, 0.33], [9.02, 0.11, 6.14], [5.79, 0.71, 0.62], [3.45, 1.4, 8.98], [6.34, 5.06, 2.37], [9.73, 4.59, 7.4], [0.86, 10.37, 8.87], [6.74, 5.39, 7.08], [4.66, 6.89, 10.46], [6.64, 9.59, 8.97], [0.4, 6.67, 2.77], [6.12, 4.0, 10.24], [9.88, 7.76, 8.23], [1.14, 9.05, 5.83], [3.17, 0.31, 3.64], [9.09, 10.13, 0.48], [8.61, 1.68, 9.2], [7.89, 7.66, 4.35], [5.69, 8.76, 2.19], [0.98, 1.34, 1.05], [2.86, 9.38, 0.83], [0.93, 2.15, 6.15]], "O": [[8.94, 9.34, 4.77], [2.74, 5.84, 9.51], [7.54, 0.23, 10.31], [0.89, 8.38, 3.87], [3.3, 9.6, 5.1], [9.93, 2.44, 7.71], [0.78, 7.12, 6.88], [4.77, 5.16, 0.82], [5.77, 3.58, 6.33], [4.32, 1.4, 6.99], [4.01, 3.28, 9.64], [5.14, 0.36, 9.48], [3.49, 6.76, 6.6], [2.3, 9.63, 7.54], [4.92, 1.52, 4.04], [4.38, 10.47, 1.84], [9.48, 6.39, 3.92], [7.58, 5.18, 0.54], [9.95, 0.74, 2.06], [8.25, 4.29, 5.97], [5.5, 5.6, 8.79], [7.99, 1.32, 4.64], [5.43, 9.06, 7.38], [3.55, 8.5, 9.88], [7.64, 3.7, 3.31], [6.97, 7.06, 2.51], [0.73, 8.18, 9.57], [7.58, 0.46, 7.6], [1.59, 1.56, 8.06], [7.11, 0.07, 2.18], [0.91, 3.16, 0.06], [9.37, 8.68, 1.86], [6.23, 8.3, 0.13], [5.98, 2.68, 1.22], [2.72, 2.69, 1.89], [8.7, 2.62, 0.34], [10.27, 9.64, 7.37], [8.54, 6.29, 7.75], [10.32, 0.56, 10.09], [7.13, 3.11, 8.69], [6.04, 9.11, 4.24], [10.66, 4.88, 9.26], [2.7, 4.01, 6.75], [2.25, 0.28, 10.42], [1.86, 5.84, 1.33], [2.28, 2.16, 4.52], [0.22, 0.32, 5.24], [3.88, 7.71, 1.91], [10.5, 3.66, 2.61], [1.85, 5.5, 3.94], [0.2, 4.09, 5.72], [1.65, 10.49, 2.28], [8.55, 8.55, 9.7], [6.44, 6.65, 5.46], [4.59, 4.53, 3.51], [10.11, 6.31, 0.89]], "Zn": [[4.03, 10.32, 6.85], [7.11, 2.94, 5.14], [0.62, 2.99, 8.99], [3.76, 4.79, 8.14], [0.91, 6.39, 10.41], [3.37, 6.01, 2.76], [1.84, 5.63, 5.9], [1.59, 3.64, 3.27], [6.13, 1.87, 7.56], [6.48, 0.21, 4.08], [4.55, 2.79, 2.53]]}}, "density": {"method": "The volume that VASP's r²SCAN+rVV10 gave after the learned potential's quench.", "known_error": "It was 4% from the measured density (root mean square) in 45 oxide glasses and dense films.", "g_per_cm3": 6.69}, "thermal_conductivity": {"method": "Calculated by the harmonic theory of Allen and Feldman, in r²SCAN+rVV10 without spin, by our plane-wave PAW DFT code. That relaxed the cell's atoms again at its volume, to 0.003 eV/Å, and found its force constants by perturbation theory, at 500 eV and Γ. They were interpolated to 4×4×4 wavevectors, with the long-ranged forces of the Born charges. A mode's diffusivity sums its couplings to the others by the heat flux, and we gave that sum's delta function a Gaussian's standard deviation of 1 meV, which is four spacings of the lower half of the modes. The modes have Bose–Einstein statistics, and the structure is frozen at every temperature. Anharmonicity, the long free paths of sound waves, any electrons' heat and a film's interfaces are left out.", "known_error": "It usually reads low, and it failed its check on films. For about 55 bulk oxide glasses at room temperature, it gave a median 0.8 of the measured value, and 0.65 to 1.1 for eight in ten. About a quarter of those were measured as diffusivities, which we multiplied by our own heat capacities. For 19 oxide and nitride films the median was 0.8 too, but that range was 0.5 to 1.6, and it predicted the changes between one laboratory's films no better than assuming none. In–Zn and In–Ga–Zn oxides read 0.45 to 0.75, and no oxide of Hf or Zr could be checked. Other temperatures are nearly unchecked, and the cold values can be much lower still, as Si₃N₄'s was at 100 K.", "at_300_k_w_per_m_k": 0.814, "along_x_y_and_z_at_300_k_w_per_m_k": [0.856, 0.802, 0.785], "by_temperature_w_per_m_k": {"100 K": 0.466, "150 K": 0.608, "200 K": 0.705, "250 K": 0.77, "300 K": 0.814, "400 K": 0.867, "500 K": 0.895, "600 K": 0.911}}, "dielectric_response": {"method": "Perturbation theory in r²SCAN+rVV10 by our DFT code, on a shifted 2×2×2 mesh, with the ions' part from the harmonic modes at Γ. One soft mode can dominate that part in a cell.", "known_error": "These weren't themselves checked against measurements. In 356 oxide cells both constants were a median 2% above those of a method in VASP, whose static constant erred by about 25% against measured oxides. That one was 1.6 to 1.8 times too high for five of nine films with much La or Zr, and only 0.4 to 0.6 of the four highest measured constants, those of Nb₂O₅, SrTa₂O₆, LaLuO₃ and a bismuth borate.", "electronic_dielectric_constant": 4.63, "static_dielectric_constant": 15.8, "mean_born_charges_e": {"In": 3.26, "O": -2.16, "Zn": 2.12}}, "notes_on_the_results": {"remarks": ["2 of the 6 melts showed Bragg peaks at first, and ended amorphous only when cooled again, faster."]}, "run_times": ["r²SCAN+rVV10 relaxation, perturbation theory with a field and Allen–Feldman sums in our DFT code (97 atoms): 638 s on 16 vCPUs (AMD EPYC)."]}